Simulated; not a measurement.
{"formula": "LaMnO3", "space_group": "C2/c", "property": "relaxed structure and formation energy", "method": {"name": "r²SCAN+U (U = 1.7 eV on Mn)", "program": "dft", "known_error": "On oxides and halides with a U in our tests, it missed measured formation enthalpies by 0.03 eV per atom and volumes by 1% on average. Its competing phases and elements may have used any of our builds. Put on one zero, their energies agreed within 0.13 meV per atom in nine of ten, but about one magnetic run in fifty ended in another state."}, "notes": ["A learned potential took the relaxation's first steps, and DFT finished it. No distortion of lower symmetry was looked for, except any that an order of spins or orbitals brings, so the crystal may be unstable against one.", "The hull is built from a list of measured and predicted phases of these elements, in the same method. Most of those were relaxed by a learned potential and then loosely by DFT, which in a few left the potential's cell as it was.", "The energies of the metals with a U, and of O₂, F₂ and Cl₂, each have a shift that is fitted to measured formation enthalpies.", "The states at the Fermi level are averaged over about 0.1 eV.", "A label such as O1 counts that element's sites, in the structure's order.", "The formation energy is relative to double hcp La, Mn's fitted energy and O₂'s fitted energy.", "r²SCAN+U can choose the wrong magnetic order, or give one to a crystal that really has none."], "caution": "Some of these results are doubtful; see the notes after them.", "values": {"formation_energy_eV_per_atom": -3.008, "energy_above_hull_meV_per_atom": 0, "band_gap_eV": 0.0, "states_at_fermi_level_per_eV_per_atom": 0.05, "unenhanced_sommerfeld_coefficient_mJ_per_K2_per_mol_of_atoms": 0.12, "density_g_per_cm3": 6.64, "volume_Å3_per_atom": 12.09, "magnetic_order": "ferromagnetic", "kind_of_order_is_decided_in_this_method": false, "net_moment_μB_per_formula_unit": 4.0, "dimensions_of_bonding": 3, "is_polar": false, "nearest_neighbours_Å": {"Mn–O": 1.96, "La–O": 2.4}, "neighbours": {"La": "11 O at 2.40 to 3.08 Å [1 more O at 3.19 Å]", "Mn": "6 O (2 at 1.96, 2 at 2.01 and 2 at 2.03 Å) [MnO₆ octahedron]", "O1": "2 Mn at 2.01 Å (155° apart) and 3 La (1 at 2.40 and 2 at 2.80 Å)", "O2": "2 Mn at 1.96 and 2.03 Å (160° apart) and 4 La (2 at 2.50 to 2.55 and 2 at 3.00 to 3.08 Å)"}, "shortest_distances_of_other_pairs_Å": {"La–Mn": 3.37, "La–La": 3.87, "Mn–Mn": 3.92}, "lowest_mixture_of_other_formulas": null, "energy_above_that_mixture_meV_per_atom": null}, "measured": ["Measured on LaMnO3 (orthorhombic perovskite, Pnma): band gap 1.3 eV.", "Measured on LaMnO3 (Pnma): band gap 1.1 eV (approximate, p-type).", "Measured on LaMnO3 (Pnma): band gap 1.1 eV (approximate value).", "Measured on LaMnO3 (orthorhombic perovskite, Pnma): density 6.57 g/cm³ (0.02% Mn4+, from lattice constants).", "Measured on LaMnO3 (pseudocubic distorted perovskite, Pnma): density 6.89 g/cm³ (calculated from crystal structure).", "Measured on LaMnO3 (Pnma): formation enthalpy -1425 kJ/mol (298.15 K, experimental standard enthalpy).", "Measured on LaMnO3 (Pnma): volume 12.24 Å³/atom (diffraction).", "Measured on LaMnO3 (Pnma): volume 12.12 Å³/atom (diffraction).", "Measured on LaMnO3 (Pnma): volume 12.14 Å³/atom (diffraction)."], "structure": {"cell": {"a": 9.54, "b": 5.587, "c": 5.522, "beta": 124.76}, "sites": [["La", "4e", 0, 0.2429, 0.25], ["Mn", "4c", 0.25, 0.25, 0], ["O", "4e", 0, 0.6721, 0.25], ["O", "8f", 0.2073, -0.0017, 0.1969]], "relaxed_in": "r²SCAN+U (U = 1.7 eV on Mn)", "before_relaxation": {"source": "a calculated one from the Alexandria database", "space_group": "C2/c", "cell": {"a": 9.637, "b": 5.644, "c": 5.583, "beta": 124.67}, "sites": [["La", "4e", 0, 0.2396, 0.25], ["Mn", "4c", 0.25, 0.25, 0], ["O", "4e", 0, 0.6628, 0.25], ["O", "8f", 0.201, 0.0003, 0.1909]]}}, "notes_on_the_results": {"notes": ["From a distorted start, another order lies markedly closer than the first search suggested, so the kind of order isn't decided.", "Through its 11 O, La shares faces with 4 La and 6 Mn, edges with 2 La and 2 Mn, and corners with 10 La. Through its 6 O, Mn shares faces with 6 La, edges with 2 La, and corners with 6 Mn (Mn–O–Mn 155 to 160°).", "Another structure of this formula, a measured one (COD 1006141) in space group Pnma, lies 2 meV per atom below the crystal, which counts as a tie, and has nearly the same volume.", "Occupations of the d shells' natural orbitals, out of 1 for each spin, with U = 1.7 eV on Mn: Mn, majority 0.99 × 3, 0.83, 0.68 and minority 0.20, 0.17, 0.07 × 3.", "The electrons with a U may settle in several states, and this is the lowest that a search found in this cell.", "It has no gap, as the valence and conduction bands overlap, by at least 0.51 eV.", "The crystal comes out as a metal with its U, which suits insulators: a U favours moments, and an order of charges or orbitals that would open a gap can be missed.", "In r²SCAN+U, opposed spins were also started from a structure in which octahedra of Mn had been given a Jahn–Teller distortion. Of those four starts, the lowest that still had large spins opposed to each other relaxes to a state that is antiferromagnetic, with a gap of about 1.0 eV on its k-mesh, and lies 47 meV per Mn above the ground state. From there, the ground state's own order relaxes to no clearly lower state.", "r²SCAN+U can leave a compound of trivalent Mn without a gap, and in another magnetic order, where the real one is an insulating antiferromagnet."]}, "run_times": {"relaxation_and_ground_state": ["The learned potential PET-OMat, first guess at the structure, which DFT may not use (10 atoms): 13 s on 4 vCPUs (AMD EPYC).", "r²SCAN+U single point, 6 runs (10 atoms, spin-polarised): from 9 s (48 k-points, light settings) to 24 s (240 k-points, light settings) on 4 vCPUs (Intel Xeon), summing to 89 s.", "r²SCAN+U single point, 9 runs (spin-polarised): from 10 s (20 atoms, 108 k-points, light settings) to 34 s (20 atoms, 168 k-points) on 16 vCPUs, summing to 2.3 min.", "r²SCAN+U search for the lowest filling of the orbitals, 2 runs (10 atoms, 3×3×3 k-mesh, spin-polarised, light settings): 10 to 11 s each on 4 vCPUs (Intel Xeon).", "r²SCAN+U relaxation, 5 runs (spin-polarised): from 22 s (10 atoms, 7×7×7 k-mesh, 9 steps) to 57 s (20 atoms, 72 k-points, 12 steps) on 16 vCPUs (AMD EPYC), summing to 3.0 min.", "r²SCAN+U single point with band energies, 4 runs (10 atoms, 9×9×9 k-mesh, spin-polarised): from 16 s (bands at 5 k-points) to 29 s (bands at 476 k-points) on 16 vCPUs (AMD EPYC), summing to 89 s.", "r²SCAN+U single point, 5 runs (spin-polarised, light settings): from 18 s (20 atoms, 108 k-points) to 41 s (10 atoms, 6×6×6 k-mesh) on 16 vCPUs (Intel Xeon), summing to 2.3 min.", "r²SCAN+U relaxation, 5 runs (spin-polarised): from 29 s (20 atoms, 72 k-points, 6 steps) to 1.8 min (10 atoms, 7×7×7 k-mesh, 13 steps) on 16 vCPUs (Intel Xeon), summing to 5.1 min.", "Together these used 3.9 vCPU-hours."]}}